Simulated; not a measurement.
{"formula": "Hf3N4", "space_group": "C2/m", "property": "effective masses", "method": {"name": "r²SCAN without spin–orbit coupling or phonons, as the bare bands' conductivity masses, averaged over each edge's carriers at 300 K", "program": "The DFT code and BoltzTraP2 26.3.1", "known_error": "In our tests against HSE06 with spin–orbit coupling, r²SCAN's mean masses were 8% off for the electrons of 12 semiconductors and 13% off for the holes of nine, which were mostly too light."}, "notes": ["A carrier's mass is the harmonic mean over directions.", "The distance to the next band is the least at one k-point, among the states within 0.1 eV of the edge.", "Coordinates of k are in the reciprocal axes of the conventional cell.", "The remaining notes are on the crystal's structure and ground state.", "The gap in r²SCAN is typically 20 to 30% too narrow, by our tests."], "structure": {"cell": {"a": 10.579, "b": 3.201, "c": 5.631, "beta": 105.48}, "sites": [["Hf", "2a", 0, 0, 0], ["Hf", "4i", 0.2272, 0, 0.7262], ["N", "4i", 0.1547, 0, 0.3401], ["N", "4i", 0.3799, 0, 0.1098]], "relaxed_in": "r²SCAN", "starting_structure": "a calculated one from the Open Quantum Materials Database"}, "values": {"electron_mass_mₑ": 0.6, "electron_masses_by_direction_mₑ": {"along b": 0.3, "at 7° from the normal to the bc plane": 0.82, "at 7° from c": 2.0}, "electron_density_of_states_mass_mₑ": 1.1, "effective_density_of_conduction_states_at_300_K_per_cm3": 3.1e+19, "conduction_bottom_at": "near k = (0.94, 0, −0.32)", "distance_to_the_next_conduction_band_eV": 1.76, "hole_mass_mₑ": 0.78, "hole_masses_by_direction_mₑ": {"at 16° from the normal to the bc plane": 0.49, "along b": 1.1, "at 16° from c": 1.1}, "hole_density_of_states_mass_mₑ": 1.7, "effective_density_of_valence_states_at_300_K_per_cm3": 5.6e+19, "valence_top_at": "zone-boundary point k = (1, 0, −0.5)", "distance_to_the_next_valence_band_eV": 0.02}, "ground_state": {"method": "r²SCAN", "program": "dft", "energy_above_hull_meV_per_atom": 0, "magnetic_order": "none"}, "run_times": {"this_property": ["r²SCAN single point with band energies, 6 runs (7 atoms, 108 k-points): from 7 s (bands at 168 k-points) to 17 s (bands at 283 k-points) on 4 vCPUs (AMD EPYC), summing to 58 s.", "BoltzTraP2, band interpolation and Boltzmann transport (7 atoms, 4 bands, 667 irreducible k-points): 13 s on 4 vCPUs (AMD EPYC).", "Together these used 4.7 vCPU-minutes."]}}